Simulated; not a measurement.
{"formula": "V6C5", "space_group": "P3_112", "property": "surface energy and work function", "of": {"face": "(0 0 0 1)", "terminations": ["3 V, with 3 C at 1.14 Å beneath it as cut", "2 C, with 3 V at 1.24 Å beneath it as cut"]}, "method": {"name": "r²SCAN on a slab", "program": "dft", "known_error": "In our r²SCAN tests, work functions were 0.2 eV too low on average and up to 0.7 (37 faces of 16 crystals), and five elements' mean surface energies within 21% of measurement; compounds' are untested."}, "notes": ["The surface stress is rough: in our test on one face of a metal, it went from 0.8 to 1.9 N/m with the mesh and the thickness.", "The cut breaks 40.2 V–V (2.82 to 3.17 Å) and 26.8 V–C (2.02 to 2.08 Å) bonds per nm², for the two new faces together.", "The slab's two sides differ, so its energy and stress are their means, and any pair of numbers is in the order of the terminations.", "The slab is bare and stoichiometric. A learned potential (PET-OMat) chose its cut and starting positions, from which r²SCAN relaxed it, with its middle held. A reconstruction may have been missed, and no other thickness was tried."], "caution": "The crystal's structure or ground state is in some doubt; see the notes after the results.", "values": {"mean_surface_energy_J_per_m2": 3.82, "work_function_eV": [4.63, 5.88], "mean_tensile_surface_stress_averaged_over_directions_N_per_m": 0.0, "outer_atoms_move_out_from_slab_middle_A": [{"V": -0.09}, {"C": -0.16}]}, "structure": {"cell": {"a": 5.083, "c": 14.3}, "sites": [["V", "6c", 0.1357, 0.2475, 0.4094], ["V", "6c", 0.1109, 0.5844, 0.2509], ["V", "6c", 0.4719, 0.2223, 0.2518], ["C", "3a", 0.1078, 0.8922, "1/3"], ["C", "3a", 0.4439, 0.5561, "1/3"], ["C", "3a", 0.7798, 0.2202, "1/3"], ["C", "3b", 0.4461, 0.5539, "5/6"], ["C", "3b", 0.7798, 0.2202, "5/6"]], "relaxed_in": "r²SCAN", "starting_structure": "a measured one from the Crystallography Open Database", "slab": {"atoms": 33, "thickness_A": 14.3, "surface_cell": {"a": 5.08, "b": 5.08, "gamma": 120.0}}}, "ground_state": {"method": "r²SCAN", "program": "dft", "energy_above_hull_meV_per_atom": 0, "magnetic_order": "none"}, "notes_on_the_results": {"notes": ["Another cut of this face gives 3.38 J/m², as the mean of its two sides.", "Another cut of this face gives 3.5 J/m².", "The remaining notes are on the crystal's structure and ground state.", "Learned potentials relaxed some other structures of this formula and put them higher, and DFT didn't calculate them, so one may still be lower."]}, "run_times": {"this_property": ["The learned potential PET-OMat, first guess at the structure, which DFT may not use (33 atoms): 7 s on 4 vCPUs (Intel Xeon).", "The learned potential PET-OMat, screening and relaxations of candidate slabs, 4 runs: from 69 s (at most 112 atoms, 1 face) to 3.0 min (at most 200 atoms, 10 faces) on 16 vCPUs, summing to 8.0 min.", "r²SCAN relaxation in a fixed cell, 6 runs (cell with vacuum): from 61 s (33 atoms, 64 k-points, 5 steps) to 6.8 min (165 atoms, 15 k-points, 5 steps) on 16 vCPUs (AMD EPYC), summing to 16 min.", "r²SCAN single point, 9 runs: from 40 s (33 atoms, 605 k-points) to 4.4 min (165 atoms, 28 k-points, cell with vacuum) on 16 vCPUs (AMD EPYC), summing to 20 min.", "r²SCAN single point (33 atoms, 896 k-points): 11 s on one H100 GPU.", "Together these used 12 vCPU-hours and 11 s of an H100.", "These runs were for 6 cuts of its faces together."]}}